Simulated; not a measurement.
{"formula": "Ag2Nb(S2)(P2S6)", "space_group": "Pnma", "property": "relaxed structure and ground state", "method": {"name": "BEEF-vdW", "program": "VASP 6.6.1", "in_general": "The crystal is relaxed with density functional theory in VASP, a plane-wave PAW code, using BEEF-vdW, a nonlocal van der Waals functional that was trained on molecules, solids and surfaces, with spin. DFT starts from a learned potential's guess (PET-MAD or PET-OMat) where that lies near the starting structure, and from the starting structure too where the guess goes far. A few collinear magnetic orders are tried wherever a moment survives, and the relaxation keeps the starting symmetry unless such an order lowers it. All this is at 0 K, for perfectly ordered crystals, without zero-point energy, spin–orbit coupling or a Hubbard U. VASP gives the energies, forces and stresses, and our own optimiser moves the atoms and the cell, with the stress corrected for the finite cutoff."}, "values": {"volume_Å3_per_atom": 22.69, "density_g_per_cm3": 3.53, "formation_energy_eV_per_atom": -0.398, "band_gap_eV": 1.74, "least_direct_gap_eV": 1.76, "magnetic_order": "none"}, "structure": {"cell": {"a": 12.623, "b": 27.027, "c": 6.918}, "sites": [["Ag", "8d", 0.0878, 0.0569, -0.0164], ["Ag", "8d", 0.1575, 0.0403, 0.5387], ["Nb", "8d", 0.1389, 0.6963, 0.9771], ["P", "8d", 0.113, 0.6079, 0.3196], ["P", "8d", 0.1644, 0.6088, 0.6368], ["S", "4c", 0.0236, 0.25, 0.0457], ["S", "4c", 0.1984, 0.25, 0.5051], ["S", "4c", 0.2912, 0.25, 0.7435], ["S", "4c", 0.4323, 0.25, 0.2137], ["S", "8d", 0.0156, 0.6654, 0.2591], ["S", "8d", 0.0314, 0.6224, 0.7921], ["S", "8d", 0.0388, 0.5402, 0.2922], ["S", "8d", 0.2456, 0.5425, 0.6782], ["S", "8d", 0.2381, 0.1663, 0.1928], ["S", "8d", 0.246, 0.6219, 0.1613]], "relaxed_in": "BEEF-vdW", "starting_structure": "a measured one from the Crystallography Open Database", "before_relaxation": {"space_group": "Pnma", "cell": {"a": 12.219, "b": 26.372, "c": 6.752}, "sites": [["Ag", "8d", 0.0848, 0.0546, 0.0133], ["Ag", "8d", 0.1493, 0.0437, 0.5078], ["Nb", "8d", 0.1325, 0.6956, 0.9667], ["P", "8d", 0.1068, 0.6064, 0.3074], ["P", "8d", 0.1576, 0.6071, 0.6257], ["S", "4c", 0.0351, 0.25, 0.0604], ["S", "4c", 0.2002, 0.25, 0.4996], ["S", "4c", 0.2977, 0.25, 0.7404], ["S", "4c", 0.4388, 0.25, 0.1957], ["S", "8d", 0.005, 0.6645, 0.251], ["S", "8d", 0.0188, 0.6228, 0.7765], ["S", "8d", 0.0309, 0.5375, 0.2804], ["S", "8d", 0.2346, 0.5393, 0.6737], ["S", "8d", 0.2417, 0.1659, 0.1764], ["S", "8d", 0.2434, 0.6213, 0.1479]]}}, "measured": ["The calculation began from the structure of COD 1509676 (Wu and Bensch, Journal of Solid State Chemistry, 2008, doi:10.1016/j.jssc.2008.11.017)."], "notes_on_the_results": {"notes": ["Relaxed Ag₂Nb(S₂)(P₂S₆): space group Pnma, 104 atoms in the primitive cell, 22.69 Å³ per atom, 3.53 g/cm³", "Neighbours: Ag1 has 3 S (2 at 2.53 and 1 at 2.79 Å) and 1 Ag at 3.23 Å [AgS₃, flat, with angles of 101, 104 and 154°]. Ag2 has 5 S (4 at 2.66 to 2.78 and 1 at 3.14 Å) and 1 Ag at 3.23 Å. Nb has 8 S at 2.50 to 2.74 Å and 1 Nb at 2.90 Å. P1 and P2 have 3 S at 2.02 to 2.08 Å and 1 P at 2.29 Å. S1, S2, S3 and S4 have 1 S at 2.02 Å and 2 Nb at 2.50 to 2.52 Å. S5 and S9 have 1 P at 2.02 Å and 1 Nb at 2.63 Å (P–S–Nb 91 to 92°). S6 and S10 have 1 P at 2.03 to 2.04 Å, 1 Nb at 2.73 to 2.74 Å and 1 Ag at 2.66 to 2.79 Å. S7 has 1 P at 2.07 Å and 3 Ag (1 at 2.53, 1 at 2.74 and 1 at 3.14 Å). S8 has 1 P at 2.08 Å and 3 Ag (1 at 2.53, 1 at 2.68 and 1 at 2.78 Å).", "DFT ends in this structure both from the starting structure and from a learned potential's guess.", "Formation energy: −0.398 eV per atom, from fcc Ag (space group Fm-3m), bcc Nb (space group Im-3m), black P (space group Cmce; measured enthalpies usually start from red P or else from white P, which lies higher) and orthorhombic S₈ (space group Fddd).", "Magnetism: no moments survive from a start with parallel spins.", "Band gap (BEEF-vdW): 1.74 eV, indirect, from Γ to a point near k = (0, 0, 0.17). At their nearest, the two edges' k-points lie 0.15 Å⁻¹ apart. The least direct gap is 1.76 eV, at Γ. Here k is in the reciprocal axes of the conventional cell."]}, "run_times": {"this_calculation": ["The learned potential PET-MAD, first guess at the structure, which DFT may not use (104 atoms): 31 s on 4 vCPUs (AMD EPYC).", "VASP, BEEF-vdW single point, 3 runs (104 atoms): from 67 min (4 k-points, spin-polarised, light settings) to 89 min (12 k-points) on 32 vCPUs (AMD EPYC), summing to 3.9 h.", "The learned potential PET-OMat, finite-difference Hessian to precondition DFT's relaxation, 2 runs (104 atoms): 29 to 32 s each on 4 vCPUs (AMD EPYC).", "VASP, BEEF-vdW relaxation, 2 runs (104 atoms, 4 k-points): 3.8 h (7 steps) and 5.6 h (8 steps) on 32 vCPUs (AMD EPYC).", "VASP, BEEF-vdW single point with band energies (104 atoms, 6 k-points, bands at 48 k-points): 6.1 h on 32 vCPUs (AMD EPYC).", "Together these used 619 vCPU-hours."]}}